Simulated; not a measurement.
{"material": "amorphous Ge₁₂Se₆₄Te₂₄", "family": "infrared chalcogenide glasses", "design": {"base": "Se", "second": "Ge", "second_percent": 12, "third": "Te", "third_percent": 24, "fourth": null, "fourth_percent": 0}, "nominal_atomic_percent": {"Ge": 12.0, "Se": 64.0, "Te": 24.0}, "method": "One cell of this glass, which learned potentials quenched from the melt and DFT then relaxed. One cell's values scatter about the glass's. The melts were cooled under a load, which was chosen to bring six trial glasses near their measured densities. So fast a quench leaves more disorder than a real glass has, and the composition may really crystallise or unmix. VASP then calculated the cells in r²SCAN+rVV10 at one k-point, without spin. A cell counts as relaxed if no force is over 0.15 eV/Å. A learned potential proposes how the ions follow a strain or a field, and directions in which it slides are pinned. That can leave one cell's modulus a fifth too high. The moduli are Voigt's averages, an upper bound. Neighbours are counted within 0.4 Å of the sum of their covalent radii but not across four-membered rings, and their means are over the atoms. The mean bond length averages each kind of bond's median. The formation energy is from the elements' crystals and molecules, whose runs had their own cutoff and k-meshes, with no correction. The electrons' responses are plain r²SCAN's. The spectrum is of independent electrons on a finer mesh, with the empty bands raised by HSE06's shift. Tauc's line is fitted where α is 100,000 to 400,000 per cm. The index is at 1550 nm, from that spectrum alone. The index leaves out the defects' absorption, below the Tauc gap or under 0.25 eV in r²SCAN. A nearly gapless cell's index can be a fifth from the others'.", "check_against_measurements": {"summary": "Against measurements on chalcogenide films and glasses, this method's mean error, and its root-mean-square error in a change, were: density 3% low and 4% (32 cases, and 1 with no value); Young's modulus 14% low and 20% (32 cases); index 7% high and 11% (18 cases); dielectric constant κ 4% high and 24% (8 cases, and 2 with no value); Tauc gap 22% low and 29% (27 cases). Over amorphous materials of all sorts, they were 1% high and 2% for 50 bond lengths, and 1% high and 13% for 53 coordination numbers. Between like materials the Tauc gap did no better than predicting no change. There were too few cases to judge dielectric constant κ. No formation energy or thermal conductivity was compared.", "properties": {"density": {"bar": "met", "least_change_taken_as_resolved": "10%"}, "Young's modulus": {"bar": "missed, with an error in a change of 20%, against a bar of 13% and 44% for predicting no change", "least_change_taken_as_resolved": "22%"}, "refractive index": {"bar": "missed, with an error in a change of 11%, against a bar of 3.5% and 22% for predicting no change", "least_change_taken_as_resolved": "13%"}, "mean bond length": {"bar": "missed, with an error in a change of 2.7% among films, against a bar of 2% and 22% for predicting no change", "least_change_taken_as_resolved": "4%"}, "mean coordination number": {"bar": "missed, with an error in a change of 13% (15% among films), against a bar of 10% and 69% for predicting no change", "least_change_taken_as_resolved": "17%"}}, "failed": {"Tauc gap, between like materials": "an error in a change of 29%, against a bar of 9% and 24% for predicting no change"}}, "atoms_in_the_cell": {"Ge": 12, "Se": 64, "Te": 24}, "density_g_per_cm3": 4.765, "youngs_modulus_gpa": 16.93, "mean_coordination": 2.28, "mean_bond_length_angstrom": 2.473, "formation_energy_ev_per_atom": -0.003, "bulk_modulus_gpa": 13.166, "shear_modulus_gpa": 6.584, "failures": [], "structure_from_the_learned_potential": {"cubic_cell_side_angstrom": 14.745, "positions_angstrom": {"Ge": [[5.596, 1.454, 4.237], [5.419, 5.328, 1.783], [0.995, 1.416, 7.459], [9.983, 13.964, 9.248], [2.578, 5.83, 3.025], [4.266, 5.39, 13.154], [12.084, 10.108, 8.339], [3.495, 2.14, 9.929], [3.583, 8.63, 12.592], [14.126, 1.782, 14.254], [13.729, 6.004, 3.118], [11.0, 7.091, 0.969]], "Se": [[12.076, 6.06, 8.509], [6.209, 1.611, 1.896], [9.193, 9.252, 5.7], [0.742, 4.807, 8.507], [3.633, 3.112, 13.327], [7.607, 13.436, 0.205], [8.837, 3.455, 12.516], [3.361, 14.578, 10.531], [3.421, 13.636, 8.38], [11.145, 14.273, 0.12], [6.808, 0.095, 5.637], [9.783, 5.448, 5.91], [1.748, 4.802, 5.003], [0.354, 3.449, 0.912], [6.619, 12.678, 9.472], [12.813, 8.554, 6.652], [7.732, 0.006, 9.438], [1.13, 0.361, 13.373], [3.189, 2.428, 7.568], [0.141, 14.74, 3.881], [12.914, 2.766, 12.492], [12.864, 0.671, 1.214], [2.615, 10.637, 13.421], [9.973, 9.999, 9.502], [5.686, 12.485, 11.618], [3.457, 3.987, 1.817], [12.291, 12.285, 7.329], [2.836, 6.99, 14.15], [14.111, 6.206, 9.717], [13.126, 3.843, 2.231], [10.058, 12.929, 7.129], [12.991, 13.174, 3.788], [10.963, 3.908, 4.651], [14.436, 5.875, 5.391], [4.541, 7.176, 3.032], [7.129, 4.402, 3.24], [5.937, 8.631, 12.034], [6.34, 5.579, 14.364], [13.733, 11.446, 2.444], [10.6, 12.626, 11.068], [9.849, 9.128, 0.424], [3.839, 9.949, 6.101], [11.992, 7.584, 3.089], [4.358, 5.974, 10.784], [8.858, 7.959, 9.127], [10.241, 10.623, 4.079], [6.969, 5.557, 8.055], [3.391, 0.574, 4.084], [5.592, 3.771, 4.915], [2.711, 7.685, 10.593], [9.366, 5.394, 1.23], [1.975, 11.625, 11.359], [1.302, 13.481, 0.311], [14.558, 2.687, 9.164], [9.266, 6.66, 11.026], [5.07, 10.654, 1.606], [1.151, 13.798, 7.809], [12.574, 6.449, 14.086], [11.496, 1.037, 9.326], [1.974, 12.074, 3.847], [5.656, 2.968, 10.611], [13.873, 9.754, 9.903], [0.809, 7.04, 2.005], [10.214, 0.228, 3.579]], "Te": [[14.637, 10.099, 5.738], [4.05, 12.977, 5.078], [8.319, 7.139, 4.5], [5.545, 9.072, 7.764], [13.733, 8.806, 14.225], [7.78, 1.02, 13.218], [9.123, 1.04, 0.929], [10.55, 4.661, 9.992], [6.961, 10.754, 12.99], [9.123, 1.92, 5.058], [10.579, 3.75, 14.302], [14.2, 12.003, 11.162], [13.901, 12.039, 14.623], [1.749, 3.156, 11.578], [8.257, 12.241, 3.761], [1.766, 9.9, 7.751], [6.669, 3.077, 8.257], [6.522, 10.044, 3.701], [14.049, 1.753, 5.481], [11.719, 0.32, 11.84], [2.77, 10.03, 2.448], [11.421, 9.993, 13.339], [4.698, 6.49, 7.268], [5.484, 13.873, 1.587]]}}, "structure_relaxed_by_dft": {"cubic_cell_side_angstrom": 14.632, "positions_angstrom": {"Ge": [[5.646, 1.4, 4.246], [5.403, 5.263, 1.878], [0.94, 1.444, 7.363], [9.812, 13.983, 9.151], [2.555, 5.821, 3.107], [4.099, 5.316, 13.169], [11.889, 10.16, 8.363], [3.392, 2.149, 9.9], [3.646, 8.581, 12.491], [14.051, 1.76, 14.078], [13.591, 5.886, 3.104], [10.927, 7.035, 0.913]], "Se": [[11.99, 5.955, 8.507], [6.178, 1.653, 1.887], [9.135, 9.321, 5.675], [0.793, 4.855, 8.543], [3.289, 3.096, 13.425], [7.438, 13.269, 0.219], [8.522, 3.37, 12.412], [3.314, 14.47, 10.46], [3.346, 13.534, 8.28], [11.182, 14.001, 14.497], [6.933, 14.598, 5.514], [9.825, 5.448, 5.973], [1.742, 4.861, 5.124], [0.414, 3.384, 0.896], [6.582, 12.482, 9.344], [12.622, 8.52, 6.74], [7.502, 0.011, 9.372], [1.123, 0.306, 13.159], [3.13, 2.464, 7.521], [0.056, 0.066, 3.705], [12.766, 2.871, 12.44], [12.778, 0.569, 1.095], [2.733, 10.646, 13.259], [9.707, 10.034, 9.441], [5.66, 12.278, 11.5], [3.488, 3.886, 2.076], [12.109, 12.256, 7.187], [2.814, 7.052, 14.13], [13.978, 6.16, 9.794], [13.031, 3.74, 2.163], [9.842, 12.871, 7.073], [12.913, 12.956, 3.73], [10.777, 3.943, 4.472], [14.215, 5.761, 5.403], [4.53, 7.165, 3.043], [7.15, 4.401, 3.336], [5.992, 8.427, 11.917], [6.237, 5.382, 14.3], [13.698, 11.252, 2.344], [10.471, 12.634, 10.95], [9.936, 9.17, 0.376], [3.749, 9.702, 6.002], [11.881, 7.515, 3.063], [4.239, 5.859, 10.779], [8.751, 7.919, 9.064], [10.346, 10.463, 3.967], [7.035, 5.474, 8.185], [3.417, 0.584, 4.211], [5.696, 3.679, 5.039], [2.662, 7.641, 10.555], [9.231, 5.387, 1.205], [2.155, 11.494, 11.105], [1.235, 13.32, 0.252], [14.345, 2.733, 9.03], [9.293, 6.721, 11.033], [5.085, 10.631, 1.41], [1.076, 13.722, 7.689], [12.514, 6.287, 13.952], [11.295, 1.204, 9.109], [2.019, 12.075, 3.692], [5.558, 2.921, 10.66], [13.562, 9.775, 10.101], [0.784, 6.936, 2.012], [10.349, 0.335, 3.567]], "Te": [[14.388, 10.139, 5.849], [4.004, 12.833, 5.158], [8.317, 7.133, 4.668], [5.572, 9.074, 7.666], [13.694, 8.643, 13.976], [7.668, 0.85, 12.926], [9.058, 0.85, 0.697], [10.403, 4.632, 9.993], [7.015, 10.563, 12.813], [9.201, 1.842, 5.139], [10.349, 3.686, 14.138], [14.298, 12.055, 11.06], [13.773, 11.835, 14.386], [1.564, 3.119, 11.512], [8.461, 12.189, 3.596], [1.75, 9.758, 7.703], [6.631, 3.006, 8.318], [6.562, 10.103, 3.526], [13.932, 1.805, 5.338], [11.598, 0.468, 11.667], [2.808, 10.011, 2.363], [11.383, 9.689, 12.947], [4.853, 6.437, 7.205], [5.292, 13.873, 1.564]]}}, "run_times": ["melt and quench on a learned NEP in LAMMPS, and an anneal on PET-MAD-S 1.6, 6 runs (100 atoms): 1,161 to 1,332 s each on 4 vCPUs (AMD EPYC).", "r²SCAN+rVV10 relaxation in VASP, 6 runs (100 atoms): 588 to 2,701 s each on 16 vCPUs (AMD EPYC, Intel Xeon).", "r²SCAN response to a field in VASP, 3 runs (100 atoms): 1,121 to 2,025 s each on 16 vCPUs (AMD EPYC, Intel Xeon).", "r²SCAN+rVV10 force constants in VASP, 3 runs (100 atoms): 670 to 948 s each on 16 vCPUs (AMD EPYC, Intel Xeon).", "r²SCAN+rVV10 elastic constants in VASP, 6 runs (100 atoms): 980 to 1,938 s each on 16 vCPUs (AMD EPYC).", "HSE06 levels in VASP, 4 runs (100 atoms): 213 to 314 s each on 16 vCPUs (AMD EPYC, Intel Xeon).", "r²SCAN optical spectrum in VASP, 4 runs (100 atoms): 364 to 820 s each on 16 vCPUs (AMD EPYC, Intel Xeon).", "r²SCAN response to a field in VASP, with no result: 178 s on 16 vCPUs (AMD EPYC)."]}